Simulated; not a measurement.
{"formula": "Ba2In4GaSn3", "space_group": "P-4m2", "property": "Mössbauer parameters", "of": {"nucleus": "119Sn"}, "method": {"name": "r²SCAN", "program": "dft", "known_error": "In our tests its isomer shifts missed 27 measured ones by 0.12 mm/s on average, and its splittings were typically a quarter off, and too large for tin(II)."}, "notes": ["The parameters are for atoms at rest. Velocities are for the γ ray of 23.87 keV. The splitting has the sign of eQVzz, for the excited level's tabulated quadrupole moment Q of −132 mb (Stone, IAEA, INDC(NDS)-0833, 2021). A site's number counts its element's sites in the structure's order.", "The isomer shift is against CaSnO₃ or SnO₂, from the density at the nucleus by a straight line that is fitted to the measured shifts of 27 sites. How well it ranks similar crystals hasn't been tested.", "Spin–orbit coupling is left out, which can move the gradients at and beside In and Sn. In our tests it moved some heavy elements' by next to nothing, and Bi's in Bi₂Se₃ by over half.", "The remaining notes are on the crystal's structure and ground state.", "r²SCAN puts grey tin, the reference for Sn, about 0.1 eV per atom too far below white tin, the metal (against the real difference in Mehl et al., arXiv:2010.07168). So a metal's formation energy can be about 0.1 eV too high for each Sn atom, as our fit to measured intermetallics also finds, with a wide scatter. That changes its energy above the hull only where elemental Sn is a competing phase."], "structure": {"cell": {"a": 5.24, "c": 11.133}, "sites": [["Ba", "2g", 0, 0.5, 0.2616], ["In", "1a", 0, 0, 0], ["In", "1b", 0.5, 0.5, 0], ["In", "2g", 0, 0.5, 0.6151], ["Ga", "1c", 0.5, 0.5, 0.5], ["Sn", "1d", 0, 0, 0.5], ["Sn", "2g", 0, 0.5, 0.8721]], "relaxed_in": "r²SCAN", "starting_structure": "a calculated one from the Alexandria database"}, "values": {"sites": {"Sn1": {"isomer_shift_mm_per_s": 2.34, "quadrupole_splitting_mm_per_s": 1.37, "Vzz_1e21_V_per_m2": -16.5, "asymmetry": 0, "Vzz_axis": "along c"}, "Sn2": {"isomer_shift_mm_per_s": 2.01, "quadrupole_splitting_mm_per_s": 0.21, "Vzz_1e21_V_per_m2": -2.5, "asymmetry": 0.06, "Vzz_axis": "along c (towards a neighbouring In)"}}, "mean_isomer_shift_mm_per_s": 2.12}, "ground_state": {"method": "r²SCAN", "program": "dft", "energy_above_hull_meV_per_atom": 36, "magnetic_order": "none"}, "notes_on_the_results": {"notes": ["By Löwdin's projections, Sn1's valence shell holds 1.38 s and 2.63 p electrons, of which the p orbital along the axis of Vzz holds 1.04 electrons, and the two across it 0.80 each on average; Sn2's valence shell holds 1.30 s and 2.79 p electrons, of which the p orbital along the axis of Vzz holds 0.94 electrons, and the two across it 0.93 each on average. These counts move charge from anions to cations, so they compare only between sites with like neighbours, and to about 0.03 electron. In our tests such counts followed large changes of a gradient, but not always those of about 10%. In a few test crystals an s electron was worth about +3.6 mm/s of shift, and a p electron −0.4."]}, "run_times": {"this_property": ["r²SCAN single point with electric field gradients (10 atoms, 1,210 k-points): 31 s on 16 vCPUs (AMD EPYC).", "r²SCAN single point with electric field gradients (10 atoms, 576 k-points): 61 s on 4 vCPUs (AMD EPYC).", "r²SCAN single point (10 atoms, 294 k-points): 48 s on 4 vCPUs (AMD EPYC).", "Together these used 16 vCPU-minutes."]}}